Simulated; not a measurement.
{"property": "XPS core-level shifts at a defect", "host": "4H-SiC", "formula": "SiC", "space_group": "P6_3mc", "defect": "Ag on a site of Si", "symbol": "Ag_Si(-3)", "charge": -3, "series": ["Core-level shifts of the host's atoms around a guest on a site of Si in 4H-SiC"], "method": "Every value is calculated by DFT, and not measured, in the plane-wave PAW program VASP 6.6.1. The cell has 160 sites, on a lattice from r²SCAN in our DFT code, with one mean-value k-point, a cutoff of 410 eV and the PAW files Ag, C and Si_GW. The start is the lowest state of this charge in an earlier search of many sites, shapes and spins, in r²SCAN and HSE06. Its relaxation is in the meta-GGA r²SCAN, as a closed shell. That state's bonds, charges and core levels are used to choose at most three atoms, within 5.5 Å of the defect. On that structure, r²SCAN, the screened hybrid HSE06 and the GGA PBEsol give each one's binding energy as the difference of two total energies (ΔSCF), without and with a whole core hole. Its electron leaves the cell, the valence electrons relax, and the atoms and the other core electrons are held. The hole has no spin, and there is no spin–orbit coupling. Such an energy holds a constant of the PAW file, so only its shift is given, from a reference in the same supercell. Our own code aligns each cell with the perfect one by its far atoms' core levels, and takes out the potential of a charged defect's images, as Kumagai and Oba's point charges (Phys. Rev. B 89, 195205) in the crystal's calculated static permittivity. Bader charges are from critic2, with the smooth valence density summed in the whole density's basins, so they can differ from all-electron ones. The warm-ups start from neutral atoms' density, which in a charged cell draws a harmless warning from VASP's mixer (BRMIX).", "definitions": "A positive shift is to a higher binding energy. It's that between two peaks of one sample, with one Fermi level, in the limit of few defects. A defect that moves the Fermi level also moves all the peaks together, which isn't counted. A charged defect's own potential is counted, with no screening by free carriers or by a nearby defect of the other sign. The initial-state part is from the Kohn–Sham core level in the ground state, and the screening part is the rest, which is negative where the electrons screen the hole better than at the reference. The final state is the one that an SCF with a closed shell reached, and there are no satellites, widths or intensities. Few atoms lie beside a dilute defect, so a shift doesn't show that its peak could be seen. A small v is a vacancy.", "lab_check": "This method missed its lab check, whose mark was a mean miss of 25%. On 36 shifts of a host's atom with one or two known bonds changed, r²SCAN's mean miss was 0.63 eV, or 56% of the measured shifts' mean size (59% in HSE06 and 52% in PBEsol). Of the 34 that were measured at 0.3 eV or more, it gave 33 the right sign and 1 almost no shift, but it gave the smaller shift of Si–H in silicon the wrong sign. All are lines of O, C, Si, Ge or As, so no metal's line was checked, and none was measured at a lone defect in a bulk crystal. They are of the same bond at a surface, at an interface or in a film, where its strain, screening and charge differ. Our shift was too large in 13 of the 14 where our defect was charged (mostly O–H), and too small in 15 of the 22 where it was neutral. On 6 shifts between two forms of a guest, mostly in heavily doped or implanted samples, r²SCAN's mean miss was 2.55 eV (89%), with every sign right. Most of that miss is from two shifts in SiO₂ between forms of opposite charge, which it made about 2.5 times too large.", "known_error": "In our tests in r²SCAN, a cell about twice as large moved 35 shifts at 16 charged defects by a mean 0.02 eV (1.5% of their mean size) and at most 0.08, and 12 shifts at 6 neutral ones by a mean 0.04 eV (6%) and at most 0.15, at a deep defect in silicon. A cutoff of 600 eV with harder PAW files for the light elements moved 20 shifts by a mean 0.01 eV (0.7%). Like atoms' core levels in the perfect cells differ by up to 0.04 eV, and mostly by under 0.01, so a shift of under 0.1 eV means little. Searching 47 defects again, with three times the random moves, found a state that was over 0.1 eV lower at 5 of their 154 stable charges (3%), all in oxides.", "notes": ["Ag's own line isn't given, as this defect is the reference for Ag's other forms in this crystal.", "In our tests on a few gas molecules, the frozen core of this PAW file for Si made Si 2p shifts about 10% larger than all-electron ΔSCF's in PySCF with bonds to F or Cl, and about 20% with bonds to O."], "lines": [{"line": "C 1s", "atom": "C2", "which": "the C whose bonds the defect changes most, or one of several such, which is on or near a site of its own, 2.1 Å from the nearest part of the defect", "neighbours_in_r²SCAN": "3 Si at 1.79 Å and 1 Ag at 2.14 Å", "Bader_charge_in_r²SCAN_e": -2.56, "against": "the line of C on the same kind of site in the perfect crystal", "shift_eV": {"r²SCAN": -2.33, "HSE06": -2.39, "PBEsol": -2.19}, "shift_from_the_mean_line_of_all_its_sites_eV": {"r²SCAN": -2.31, "HSE06": -2.36, "PBEsol": -2.16}, "agreement_between_methods": "The three methods agree on the sign. They span 0.20 eV, or 9% of their mean size.", "parts_in_r²SCAN_eV": {"initial_state": -2.16, "screening": -0.17}, "alignment_and_images_included_in_r²SCAN_eV": -0.95, "reference_sites_in_r²SCAN": [{"share": 0.5, "neighbours": "4 Si at 1.88 to 1.90 Å", "Bader_charge_e": -2.73, "shift_from_the_mean_eV": -0.03}, {"is_this_atom's": true, "share": 0.5, "neighbours": "4 Si at 1.89 Å", "Bader_charge_e": -2.73, "shift_from_the_mean_eV": 0.03}]}, {"line": "Si 2p", "atom": "Si16", "which": "of the Si at and around the defect, the one with the largest initial-state shift, which is on or near a site of its own, 3.2 Å from the nearest part of the defect", "neighbours_in_r²SCAN": "4 C at 1.79 to 1.91 Å", "Bader_charge_in_r²SCAN_e": 2.74, "against": "the line of Si on the same kind of site in the perfect crystal", "shift_eV": {"r²SCAN": -1.45, "HSE06": -1.46, "PBEsol": -1.4}, "shift_from_the_mean_line_of_all_its_sites_eV": {"r²SCAN": -1.43, "HSE06": -1.44, "PBEsol": -1.38}, "agreement_between_methods": "The three methods agree on the sign. They span 0.06 eV, or 4% of their mean size.", "parts_in_r²SCAN_eV": {"initial_state": -1.42, "screening": -0.03}, "alignment_and_images_included_in_r²SCAN_eV": -0.93, "reference_sites_in_r²SCAN": [{"share": 0.5, "neighbours": "4 C at 1.88 to 1.89 Å", "Bader_charge_e": 2.74, "shift_from_the_mean_eV": -0.02}, {"is_this_atom's": true, "share": 0.5, "neighbours": "4 C at 1.89 to 1.90 Å", "Bader_charge_e": 2.73, "shift_from_the_mean_eV": 0.02}]}], "structure_in_r²SCAN": {"shape": "One Ag lies on a 4-fold site of Si, with 4 C at 2.14 to 2.20 Å. The site of Si that holds Ag is of kind 1 of 2, which has 4 C at 1.88 to 1.89 Å in the perfect crystal.", "largest_force_eV_per_Å": 0.02, "triplet_above_the_closed_shell_at_this_structure_and_k_point_eV": 1.65, "nearest_and_most_shifted_atoms": {"columns": "atom, x, y and z (Å from the defect's middle), Bader charge (e), and initial-state shift (eV; C 1s and Si 2p) from its own site in the perfect crystal, or for one of the defect's own atoms from its reference", "rows": ["Ag1 0.000 0.000 0.000 +0.24 –", "C2 -0.006 -0.007 2.141 -2.56 -2.16", "C3 1.765 1.016 -0.819 -2.56 -2.26", "C4 -1.773 1.004 -0.822 -2.57 -2.31", "C5 -0.013 -2.040 -0.819 -2.57 -2.30", "Si6 -0.008 1.757 2.454 +2.74 -1.34", "Si7 1.521 -0.888 2.456 +2.74 -1.34", "Si8 -1.537 -0.889 2.451 +2.74 -1.33", "Si9 -1.555 2.633 -0.105 +2.75 -1.40", "Si10 1.544 2.642 -0.101 +2.75 -1.38", "Si11 1.508 -2.666 -0.104 +2.75 -1.39", "Si12 3.063 0.012 -0.100 +2.75 -1.38", "Si13 -1.527 -2.673 -0.106 +2.75 -1.39", "Si14 -3.079 0.009 -0.108 +2.75 -1.38", "Si15 1.549 0.892 -2.598 +2.74 -1.40", "Si16 -1.564 0.889 -2.599 +2.74 -1.42", "Si17 -0.009 -1.802 -2.598 +2.74 -1.41"]}, "primitive_cell_Å": ["3.0779 0.0000 0.0000", "-1.5390 2.6655 0.0000", "0.0000 0.0000 10.0772"], "supercell_matrix": [[0, 4, 0], [2, -1, -1], [-5, -2, 0]], "nearest_image_Å": 12.3}, "run_times": ["r²SCAN relaxation in VASP, with core levels and a triplet's single point (160 atoms): 362 s on 16 vCPUs (AMD EPYC).", "r²SCAN relaxation of the perfect cell in VASP, with core levels and Bader charges (160 atoms): 369 s on 16 vCPUs (AMD EPYC).", "r²SCAN single point in VASP, and its Bader charges in critic2, 2 runs (160 atoms): 177 to 228 s each on 16 vCPUs (AMD EPYC, Intel Xeon).", "r²SCAN single points without a core hole and with each, in VASP, from a semilocal warm-up, 3 runs (160 atoms): 379 to 752 s each on 16 vCPUs (AMD EPYC).", "HSE06 single point without a core hole, in VASP, from a semilocal warm-up, 2 runs (160 atoms): 549 to 651 s each on 16 vCPUs (AMD EPYC, Intel Xeon).", "HSE06 single point with a core hole, in VASP, from a semilocal warm-up, 6 runs (160 atoms): 397 to 913 s each on 16 vCPUs (AMD EPYC, Intel Xeon).", "PBEsol single points without a core hole and with each, in VASP, from a semilocal warm-up, 3 runs (160 atoms): 191 to 290 s each on 16 vCPUs (AMD EPYC).", "PBEsol single point without a core hole, in VASP, from a semilocal warm-up (160 atoms): 72 s on 16 vCPUs (AMD EPYC)."]}